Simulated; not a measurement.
{"formula": "KCd2RhF8", "space_group": "P2/m", "property": "band gap", "method": {"name": "HSE06, without phonons or spin–orbit coupling, but for the values that name the coupling", "program": "dft", "known_error": "In our tests on 13 compounds of Ru, Rh or Os without moments, to which it gave under 2.3 eV, HSE06's gap was always wider than the measured one, by 0.35 eV on average."}, "notes": ["If this gap lies between the filled and the empty d levels of Rh, excitations within that shell can absorb light far below it.", "Coordinates of k are in the reciprocal axes of the conventional cell."], "structure": {"cell": {"a": 4.817, "b": 7.139, "c": 5.131, "beta": 89.57}, "sites": [["K", "1a", 0, 0, 0], ["Cd", "2l", 0.5, 0.2529, 0.5], ["Rh", "1b", 0, 0.5, 0], ["F", "2m", 0.4296, 0, 0.7373], ["F", "2n", 0.3289, 0.5, 0.7556], ["F", "4o", 0.1446, 0.3035, 0.2357]], "relaxed_in": "r²SCAN", "starting_structure": "a calculated one from the Alexandria database"}, "values": {"band_gap_eV": 3.87, "gap_type": "indirect", "valence_top_at": "zone-boundary point k = (0, 0.5, 0.5)", "conduction_bottom_at": "zone-boundary point k = (0.5, 0, 0.5)", "least_direct_gap_eV": 3.91, "least_direct_gap_at": "zone-boundary point k = (0.5, 0, 0.5)", "band_gap_with_spin_orbit_eV": 3.82}, "ground_state": {"method": "r²SCAN", "program": "dft", "energy_above_hull_meV_per_atom": 68, "band_gap_eV": 2.03, "magnetic_order": "none"}, "notes_on_the_results": {"notes": ["The gap with spin–orbit coupling is HSE06's, less the 0.05 eV that the coupling takes from the gap in r²SCAN on this structure."]}, "run_times": {"this_property": ["HSE06 single point with band energies (12 atoms, 60 k-points, bands at 7 k-points): 23 s on 16 vCPUs (Intel Xeon).", "r²SCAN+SOC single point with band energies (12 atoms, 60 k-points, with a search for the band edges over many further k-points): 13 s on 16 vCPUs (Intel Xeon).", "Together these used 9.6 vCPU-minutes.", "Of these, the runs added for a study of the band edges with spin–orbit coupling (methods run: r²SCAN+SOC) used 3.5 vCPU-minutes.", "A calculation may also rest on runs that weren't added for it."]}}